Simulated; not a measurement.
{"formula": "Sr3AlBi3", "space_group": "Cmce", "property": "band gap under pressure", "method": {"name": "r²SCAN+rVV10, from cells of slightly less and more volume with the shape and atoms relaxed, at 0 K", "program": "dft", "known_error": "In our tests of r²SCAN on nine mostly stiff crystals without moments, the gap's dE/d ln V was on average 1.0 eV from the measured one and its dE/dP 7 meV per GPa, though a soft crystal's error per GPa can be many times that."}, "notes": ["The remaining notes are on the crystal's structure and ground state.", "The ground state's band edges weren't searched for again with spin–orbit coupling, so its gap with that may be too wide. The ground state's two gaps alone don't show whether spin–orbit coupling has inverted the bands.", "Without spin–orbit coupling, the gap in r²SCAN+rVV10 of a compound of Pb, Bi or Po can be far wider than the real one, as it is in PbTe and Bi₂Te₃.", "With spin–orbit coupling a gap in r²SCAN+rVV10 is usually too narrow, unless the bands are inverted, so it needn't be nearer the real one than the gap without."], "caution": "Some of these results are doubtful; see the notes after them.", "structure": {"cell": {"a": 20.786, "b": 7.015, "c": 13.757}, "sites": [["Sr", "8f", 0, 0.1924, 0.1441], ["Sr", "16g", 0.1755, 0.1995, 0.8716], ["Al", "8d", 0.4135, 0, 0], ["Bi", "8f", 0, 0.2143, 0.3897], ["Bi", "16g", 0.1612, 0.2146, 0.6242]], "relaxed_in": "r²SCAN+rVV10", "starting_structure": "a calculated one from the Alexandria database"}, "values": {"gap_slope_with_pressure_meV_per_GPa": -42.8, "gap_slope_with_log_volume_eV": 1.48, "least_direct_gap_slope_with_log_volume_eV": 1.48, "hydrostatic_bulk_modulus_GPa": 34.6}, "ground_state": {"method": "r²SCAN+rVV10", "program": "dft", "energy_above_hull_meV_per_atom": 0, "band_gap_eV": 0.61, "band_gap_with_spin_orbit_eV": 0.09, "magnetic_order": "none"}, "notes_on_the_results": {"notes": ["With 2% less and more volume (steps of 0.02 in ln V), and the shape and atoms relaxed, the pressure changes by +0.72 and −0.66 GPa, which is a bulk modulus of 34.6 GPa. Each 1% of volume changes a by 0.36%, b by 0.33% and c by 0.30%.", "The r²SCAN+rVV10 gap changes by −30 meV when squeezed and by +29 meV when stretched, so dE/d ln V is 1.48 eV and dE/dP is −42.8 meV per GPa.", "The gap stays direct, so the least direct gap has nearly the same slope.", "Spin–orbit coupling more than halves the gap in r²SCAN+rVV10, so these values, which leave it out, may be far off."]}, "run_times": {"this_property": ["r²SCAN+rVV10 relaxation in a fixed cell, 6 runs (28 atoms, 48 k-points): from 33 s to 69 s (both of those: 3 steps) on 16 vCPUs, summing to 5.2 min.", "r²SCAN+rVV10 single point with band energies, 3 runs (28 atoms, 45 k-points, bands at 16 k-points): 28 to 58 s each on 16 vCPUs (Intel Xeon), summing to 2.1 min.", "Together these used 1.9 vCPU-hours."]}}